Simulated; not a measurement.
{"formula": "Rb2LiRhBr6", "space_group": "P-3m1", "property": "effective masses", "method": {"name": "r²SCAN+rVV10 without spin–orbit coupling or phonons, as the bare bands' conductivity masses, averaged over each edge's carriers at 300 K", "program": "The DFT code and BoltzTraP2 26.3.1"}, "notes": ["A carrier's mass is the harmonic mean over directions.", "The distance to the next band is the least at one k-point, among the states within 0.1 eV of the edge.", "The remaining notes are on the crystal's structure and ground state.", "The crystal lies 6 meV per atom above another structure of this formula, one from our own calculations in space group Pnnm.", "In our tests on compounds of Rh, Ir, Pd, Pt or Au with oxygen or a halogen, the gap in r²SCAN+rVV10 was typically 30 to 50% narrower than HSE06's, which may itself be too wide."], "caution": "Some of these results are doubtful; see the notes after them.", "values": {"electron_mass_mₑ": 1.2, "electron_masses_by_direction_mₑ": {"in the ab plane": 0.8, "along c": 10}, "electron_density_of_states_mass_mₑ": 3.3, "effective_density_of_conduction_states_at_300_K_per_cm3": 1.5e+20, "conduction_bottom_at": "L", "distance_to_the_next_conduction_band_eV": 0.42, "hole_mass_mₑ": 3.5, "hole_masses_by_direction_mₑ": {"in the ab plane": 4.4, "along c": 2.5}, "hole_density_of_states_mass_mₑ": 6.9, "effective_density_of_valence_states_at_300_K_per_cm3": 4.5e+20, "valence_top_at": "M", "distance_to_the_next_valence_band_eV": 0.0}, "structure": {"cell": {"a": 7.266, "c": 6.295}, "sites": [["Rb", "2d", "1/3", "2/3", 0.2701], ["Li", "1a", 0, 0, 0], ["Rh", "1b", 0, 0, 0.5], ["Br", "6i", 0.1623, 0.8377, 0.7295]], "relaxed_in": "r²SCAN+rVV10", "starting_structure": "a calculated one, made by putting other elements into a structure from the Materials Project or the Crystallography Open Database and relaxing it with the learned potential PET-OMat"}, "ground_state": {"method": "r²SCAN+rVV10", "program": "dft", "energy_above_hull_meV_per_atom": 6, "magnetic_order": "none"}, "notes_on_the_results": {"notes": ["The gap of these bands, 1.66 eV, is well under HSE06's with spin–orbit coupling, 2.79, but HSE06 can overstate the gaps of such compounds, so either may be the nearer."], "on_the_method": {"known_error": "We have no test on bands as narrow as its holes', whose masses depend strongly on the functional, and whose real carriers often hop as small polarons."}}, "run_times": {"this_property": ["r²SCAN+rVV10 single point with band energies, 2 runs (10 atoms, 48 k-points): 9 s (bands at 27 k-points) and 9 s (bands at 13 k-points) on 4 vCPUs.", "r²SCAN+rVV10 single point with band energies, 4 runs (10 atoms, 48 k-points): from 7 s (bands at 167 k-points) to 11 s (bands at 320 k-points) on 16 vCPUs (AMD EPYC), summing to 38 s.", "BoltzTraP2, band interpolation and Boltzmann transport (10 atoms, 6 bands, 433 irreducible k-points): 12 s on 4 vCPUs (Intel Xeon).", "Together these used 12 vCPU-minutes."]}}